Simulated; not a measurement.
{"formula": "Rb2CrSnCl6", "space_group": "C2/m", "property": "band gap", "method": {"name": "HSE06, without phonons or spin–orbit coupling, but for the values that name the coupling", "program": "dft", "known_error": "In our tests on 44 magnetic insulators of 3d metals, HSE06 missed the measured gap, mostly an edge of absorption, by 0.7 eV on average, and was usually too wide."}, "notes": ["Whether the gap is direct is judged in the zone of the magnetic cell, which is twice as large as the crystal's primitive cell and folds its bands.", "That is with the moments along c, and is only an estimate, since a magnet's band edges may be other states in the two methods.", "The remaining notes are on the crystal's structure and ground state.", "r²SCAN+U+rVV10 can choose the wrong magnetic order, or give one to a crystal that really has none.", "With a U, an order of the d orbitals can distort a crystal far more than it really does."], "caution": "The crystal's structure or ground state is in some doubt; see the notes after the results.", "values": {"band_gap_eV": 2.3, "gap_type": "indirect", "least_direct_gap_eV": 2.39, "band_gap_with_spin_orbit_eV": 2.29, "sizes_of_the_largest_moments_within_atomic_spheres_μB": {"Cr": 3.46}}, "structure": {"cell": {"a": 12.73, "b": 7.154, "c": 7.395, "beta": 122.48}, "sites": [["Rb", "4i", 0.2578, 0, 0.7659], ["Cr", "2a", 0, 0, 0], ["Sn", "2d", 0, 0.5, 0.5], ["Cl", "4i", 0.2453, 0, 0.3132], ["Cl", "8j", 0.0392, 0.2368, 0.8104]], "relaxed_in": "r²SCAN+U+rVV10 (U = 1 eV on Cr)", "starting_structure": "a calculated one from the Alexandria database"}, "ground_state": {"method": "r²SCAN+U+rVV10", "program": "dft", "energy_above_hull_meV_per_atom": 47, "band_gap_eV": 0.99, "band_gap_with_spin_orbit_eV": 0.98, "magnetic_order": "antiferromagnetic", "kind_of_order_is_decided_in_this_method": false}, "notes_on_the_results": {"notes": ["The gap with spin–orbit coupling is HSE06's, less the 0.01 eV that the coupling takes from the gap in r²SCAN+U+rVV10 on this structure.", "The remaining notes are on the crystal's structure and ground state.", "The crystal's relaxation began in space group Fm-3m with 10 atoms in the primitive cell, and didn't keep that symmetry.", "The magnetic order is undecided, since the lowest states are too close to rank with confidence.", "The gap depends on the order: in r²SCAN+U+rVV10 and on the same k-points, another state, with a net moment of 4.0 μB per formula unit, has a gap that is 0.75 eV narrower."]}, "run_times": {"this_property": ["HSE06 single point with band energies (20 atoms, 15 k-points, bands at 7 k-points, spin-polarised): 1.7 min on 16 vCPUs (Intel Xeon)."]}}